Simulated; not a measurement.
{"formula": "Rh3In4", "space_group": "R-3m", "property": "relaxed structure and formation energy", "method": {"name": "r²SCAN", "program": "dft", "known_error": "On alloys and other crystals with few anions or none in our tests, it missed measured formation enthalpies by 0.05 eV per atom and volumes by 1.5% on average."}, "notes": ["A learned potential took the relaxation's first steps, and DFT finished it. No distortion of lower symmetry was looked for, except any that an order of spins or orbitals brings, so the crystal may be unstable against one.", "The hull is built from a list of measured and predicted phases of these elements, in the same method. Most of those were relaxed by a learned potential and then loosely by DFT, which in a few left the potential's cell as it was.", "In our tests the cohesive energies of 22 transition metals missed by 0.4 eV per atom on average, and a compound carries its elements' errors in proportion.", "The states at the Fermi level are averaged over about 0.1 eV.", "A label such as Rh1 counts that element's sites, in the structure's order.", "The formation energy is relative to fcc Rh and tetragonal In."], "values": {"formation_energy_eV_per_atom": -0.492, "energy_above_hull_meV_per_atom": 5, "cohesive_energy_eV_per_atom": 4.19, "band_gap_eV": 0.0, "states_at_fermi_level_per_eV_per_atom": 0.47, "unenhanced_sommerfeld_coefficient_mJ_per_K2_per_mol_of_atoms": 1.11, "density_g_per_cm3": 9.95, "volume_Å3_per_atom": 18.3, "magnetic_order": "none", "dimensions_of_bonding": 3, "is_polar": false, "nearest_neighbours_Å": {"Rh–In": 2.71}, "neighbours": {"Rh1": "8 In (6 at 2.79 and 2 at 2.81 Å) and 6 Rh at 3.13 Å", "Rh2": "8 In at 2.71 to 2.81 Å and 3 Rh at 3.13 Å", "In1": "5 Rh (1 at 2.73 and 4 at 2.81 Å) and 6 In (3 at 3.09 and 3 at 3.16 Å)", "In2": "7 Rh (3 at 2.71, 1 at 2.76 and 3 at 2.79 Å) and 3 In at 3.16 Å"}, "lowest_mixture_of_other_formulas": [{"formula": "Rh5In6", "space_group": "P-3m1", "share_of_atoms": 0.873, "formation_energy_eV_per_atom": -0.512, "structure_is_from": "our own calculations"}, {"formula": "RhIn3", "space_group": "P4_2/mnm", "share_of_atoms": 0.127, "formation_energy_eV_per_atom": -0.392, "structure_is_from": "the Materials Project"}], "energy_above_that_mixture_meV_per_atom": 5}, "structure": {"cell": {"a": 4.508, "c": 21.846}, "sites": [["Rh", "3a", 0, 0, 0], ["Rh", "6c", 0, 0, 0.2533], ["In", "6c", 0, 0, 0.1285], ["In", "6c", 0, 0, 0.3795]], "relaxed_in": "r²SCAN", "before_relaxation": {"source": "a calculated one from the Alexandria database", "space_group": "R-3m", "cell": {"a": 4.554, "c": 22.031}, "sites": [["Rh", "3a", 0, 0, 0], ["Rh", "6c", 0, 0, 0.2535], ["In", "6c", 0, 0, 0.1286], ["In", "6c", 0, 0, 0.38]]}}, "notes_on_the_results": {"notes": ["Another structure of this formula, one built by analogy with a form of Ca₄Rh₃, in space group Cmmm, is level with the crystal, and has nearly the same volume.", "The relaxed crystal is itself among the listed phases, one from Alexandria.", "No lower state came from starting with parallel spins."]}, "run_times": {"relaxation_and_ground_state": ["The learned potential PET-MAD, first guess at the structure, which DFT may not use (7 atoms): 11 s on 4 vCPUs (AMD EPYC).", "r²SCAN single point, 5 runs (7 atoms): from 4 s (256 k-points, light settings) to 24 s (256 k-points, spin-polarised, light settings) on 4 vCPUs (AMD EPYC), summing to 71 s.", "r²SCAN relaxation (7 atoms, 320 k-points, 5 steps): 38 s on 4 vCPUs (AMD EPYC).", "r²SCAN single point with band energies (7 atoms, 392 k-points, bands at 180 k-points): 28 s on 4 vCPUs (AMD EPYC).", "Together these used 9.9 vCPU-minutes."]}}